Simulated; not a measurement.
{"series": "Fe through openings in monolayer 1H-MoTe₂", "what_changes": "the opening", "about": "These values are gathered from the members' own records, and the series may have further members that aren't given here. A pair of members is compared in the methods that have both. The methods disagree on it if two put it in opposite orders, each by more than any stated margin, and it's otherwise too close to tell if one is within that margin. Signs are counted likewise. A percentage is null where the mean size is within the margin. Agreement between methods doesn't show that they're right.", "quantities": [{"quantity": "the barrier for one neutral atom to pass through, from where it lands on the upper face (0 where it falls into the opening; a low one can hide a deep trap, as it leaves out the energy to get away), in eV", "methods_and_checks": ["Plane-wave PAW DFT in our DFT code, on a neutral, free-standing sheet. r²SCAN+rVV10 (in TaS₂ and NbS₂, rev-vdW-DF2) relaxed the minima and paths, which the learned potential PET-MAD-S 1.6 proposed, and the other functionals are single points at its structures. The barriers are unchecked, as we found no measured one for a metal's passage through a known opening. Against related measurements, mostly on supported sheets or bulk crystals, r²SCAN+rVV10 missed two of our marks. Taking a top under the free atom's energy plus 0.3 eV as passable, it gave 4 of 5 reported outcomes (3 of them inferred with DFT's help), but not the only one that was blocked, Au at bilayer silica. For K on graphene it gave a binding 46% (0.46 eV) stronger, and a height just over 7% lower, than those on graphite, against marks of 25% and 7%. It met our marks on 6 bond lengths in graphene's holes (1.2% off on average; 4 are EXAFS fits of N-doped carbon powders) and on adatoms' sites and magnetism (5 of 6 right, but not Co's site). The search can miss a lower path or minimum. A second one, with other random starts and twice the effort, moved 5 of 58 random cases' barriers by over 0.1 eV: one down by 0.4 eV (53%), and four up by 8 to 14%. Another learned potential led DFT to a barrier over 0.1 eV lower in 2 of 27 (by 4 to 5%), and to such a deeper minimum in 1 of 28 (by 7% of its binding). Cells about twice as large moved 10 barriers by 0.05 eV on average (1.5% of their mean, but 45% of the smallest), and their binding energies by up to 7%, though the cases that depend most on the k-mesh weren't among them. In 4 cases VASP, on the same structures, differed by up to 0.02 eV in the barrier (at most 8%) and up to 0.13 eV in the binding energy (29% of that one)."], "members": [{"member": "O in place of one Te of the upper face", "note": "A trap lies on the path, out of which the atom has to climb about 1.3 eV in r²SCAN+rVV10, more than the barrier from above. On the way from below the atom meets a trap, out of which it has to climb about 0.8 eV in r²SCAN+rVV10, more than the barrier from that side. A negative barrier means that those single points put the top's structure under the landing's, so that they show no barrier at that structure. In r²SCAN+rVV10 the cell's moment is 4 μB at the upper landing and 2 at the top, so the barrier assumes that the spin changes freely on the way.", "r²SCAN+rVV10": 0.78, "HSE06+rVV10": 1.25, "RPBE": 0.41}, {"member": "no defect", "note": "A trap lies on the path, out of which the atom has to climb about 2.6 eV in r²SCAN+rVV10, more than the barrier from above. In r²SCAN+rVV10 the cell's moment is 4 μB at the upper landing and 2 at the top, so the barrier assumes that the spin changes freely on the way.", "r²SCAN+rVV10": 0.76, "HSE06+rVV10": 0.45, "rev-vdW-DF2": 0.81, "RPBE": 0.8}, {"member": "one Mo vacancy", "note": "From above the atom relaxes as far as it does from below, so no barrier was found on the way in. What holds it back is the depth of its minimum. In r²SCAN+rVV10 the opening holds the atom 5.3 eV more tightly than the perfect sheet does, so getting away costs more than passing.", "r²SCAN+rVV10": 0.0}, {"member": "one Te vacancy in the upper face", "note": "In r²SCAN+rVV10 the cell's moment is 4 μB at the upper landing and 2 at the top, so the barrier assumes that the spin changes freely on the way.", "r²SCAN+rVV10": 2.89, "HSE06+rVV10": 2.85, "rev-vdW-DF2": 2.81, "RPBE": 2.74}, {"member": "two Te vacancies, one in each face and as close as they can be", "note": "In r²SCAN+rVV10 the opening holds the atom 2.2 eV more tightly than the perfect sheet does, so getting away costs more than passing.", "r²SCAN+rVV10": 0.8, "HSE06+rVV10": 0.86, "rev-vdW-DF2": 0.7, "RPBE": 0.74}]}, {"quantity": "the atom's binding energy in the deepest minimum that was found at the opening with the sheet's atoms in their places, from the free atom (positive where it binds), in eV", "methods_and_checks": ["Plane-wave PAW DFT in our DFT code, on a neutral, free-standing sheet. r²SCAN+rVV10 (in TaS₂ and NbS₂, rev-vdW-DF2) relaxed the minima and paths, which the learned potential PET-MAD-S 1.6 proposed, and the other functionals are single points at its structures. The barriers are unchecked, as we found no measured one for a metal's passage through a known opening. Against related measurements, mostly on supported sheets or bulk crystals, r²SCAN+rVV10 missed two of our marks. Taking a top under the free atom's energy plus 0.3 eV as passable, it gave 4 of 5 reported outcomes (3 of them inferred with DFT's help), but not the only one that was blocked, Au at bilayer silica. For K on graphene it gave a binding 46% (0.46 eV) stronger, and a height just over 7% lower, than those on graphite, against marks of 25% and 7%. It met our marks on 6 bond lengths in graphene's holes (1.2% off on average; 4 are EXAFS fits of N-doped carbon powders) and on adatoms' sites and magnetism (5 of 6 right, but not Co's site). The search can miss a lower path or minimum. A second one, with other random starts and twice the effort, moved 5 of 58 random cases' barriers by over 0.1 eV: one down by 0.4 eV (53%), and four up by 8 to 14%. Another learned potential led DFT to a barrier over 0.1 eV lower in 2 of 27 (by 4 to 5%), and to such a deeper minimum in 1 of 28 (by 7% of its binding). Cells about twice as large moved 10 barriers by 0.05 eV on average (1.5% of their mean, but 45% of the smallest), and their binding energies by up to 7%, though the cases that depend most on the k-mesh weren't among them. In 4 cases VASP, on the same structures, differed by up to 0.02 eV in the barrier (at most 8%) and up to 0.13 eV in the binding energy (29% of that one)."], "members": [{"member": "O in place of one Te of the upper face", "r²SCAN+rVV10": 2.71, "HSE06+rVV10": 2.03, "rev-vdW-DF2": 2.91, "RPBE": 2.05}, {"member": "no defect", "r²SCAN+rVV10": 3.47, "HSE06+rVV10": 2.69, "rev-vdW-DF2": 3.73, "RPBE": 2.83}, {"member": "one Mo vacancy", "r²SCAN+rVV10": 6.84, "HSE06+rVV10": 5.87, "rev-vdW-DF2": 7.31, "RPBE": 6.45}, {"member": "one Te vacancy in the upper face", "r²SCAN+rVV10": 4.31, "HSE06+rVV10": 3.91, "rev-vdW-DF2": 4.22, "RPBE": 3.5}, {"member": "two Te vacancies, one in each face and as close as they can be", "r²SCAN+rVV10": 3.74, "HSE06+rVV10": 3.27, "rev-vdW-DF2": 3.74, "RPBE": 3.06}], "agreement": {"margin": 0.1, "all methods": {"on_each_member's_sign": {"agree": 5, "disagree": 0}, "on_each_pair's_order": {"agree": 9, "disagree": 0, "too_close_to_tell": 1}}, "HSE06+rVV10 against r²SCAN+rVV10": {"on_each_member's_sign": {"agree": 5, "disagree": 0}, "on_each_pair's_order": {"agree": 10, "disagree": 0}, "mean_difference": -0.66, "mean_absolute_difference_as_percent_of_the_mean_size": 15.7, "mean_absolute_difference_in_changes_between_members_as_percent_of_their_mean_size": 15.9}, "rev-vdW-DF2 against r²SCAN+rVV10": {"on_each_member's_sign": {"agree": 5, "disagree": 0}, "on_each_pair's_order": {"agree": 9, "disagree": 0, "too_close_to_tell": 1}, "mean_difference": 0.168, "mean_absolute_difference_as_percent_of_the_mean_size": 4.8, "mean_absolute_difference_in_changes_between_members_as_percent_of_their_mean_size": 15.2}, "RPBE against r²SCAN+rVV10": {"on_each_member's_sign": {"agree": 5, "disagree": 0}, "on_each_pair's_order": {"agree": 10, "disagree": 0}, "mean_difference": -0.636, "mean_absolute_difference_as_percent_of_the_mean_size": 15.1, "mean_absolute_difference_in_changes_between_members_as_percent_of_their_mean_size": 9.7}}}]}